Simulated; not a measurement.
{"material": "amorphous Si₅₂Al₂₀Na₁₆B₁₂ oxide", "nominal_atomic_percent": {"Al": 7.69, "B": 4.62, "Na": 6.15, "O": 61.54, "Si": 20.0}, "how_its_cells_were_made": "The learned potential PET-MAD-S 1.6 cooled 6 melts of about 100 atoms (starting temperature 4000 to 4500 K) at 110 to 120 K/ps, with its pressure corrected to DFT's, to 45% of their starting temperature, and then to 300 K in a few ps. VASP, in r²SCAN+rVV10 without spin, then relaxed each glass's atoms and volume at 0 K. Springs kept the hot anions from pairing. So fast a quench leaves more disorder than a real glass has, and the composition may really crystallise or unmix.", "cell": "Number 6 of 6. One cell's values scatter about the glass's.", "atoms_in_the_cell": {"Al": 8, "B": 4, "Na": 6, "O": 61, "Si": 20}, "structure": {"method": "A learned potential's quench, last relaxed in r²SCAN+rVV10 by our DFT code.", "cubic_cell_side_angstrom": 11.23, "positions_angstrom": {"Al": [[0.69, 7.88, 10.47], [10.41, 5.84, 3.03], [4.02, 3.28, 2.02], [10.19, 5.38, 11.13], [6.27, 6.39, 4.32], [6.37, 8.76, 2.95], [8.3, 4.04, 5.17], [7.99, 4.56, 0.92]], "B": [[5.68, 6.33, 1.4], [11.15, 1.39, 1.94], [4.17, 1.28, 6.14], [1.79, 6.92, 3.26]], "Na": [[10.35, 2.5, 10.12], [0.87, 1.76, 7.07], [10.64, 7.01, 8.04], [3.49, 8.91, 4.65], [8.95, 8.21, 0.41], [2.74, 5.42, 10.49]], "O": [[4.51, 1.6, 7.41], [7.37, 11.18, 3.97], [9.39, 9.6, 4.56], [5.52, 10.61, 8.25], [1.91, 8.74, 7.02], [8.9, 3.3, 6.66], [2.92, 1.68, 5.73], [8.93, 4.27, 10.71], [3.31, 4.25, 5.29], [7.27, 2.84, 4.48], [2.34, 10.87, 8.5], [0.41, 9.06, 9.15], [6.7, 8.3, 7.95], [2.85, 7.69, 2.75], [1.52, 11.03, 10.99], [4.1, 8.26, 8.35], [0.69, 2.19, 1.14], [4.22, 9.13, 1.09], [10.48, 6.84, 10.3], [11.17, 10.77, 7.48], [6.88, 9.22, 1.36], [5.22, 9.95, 3.54], [3.04, 6.3, 6.91], [5.93, 7.0, 2.64], [5.32, 4.05, 2.96], [0.48, 4.54, 11.22], [10.69, 1.83, 3.17], [7.07, 1.4, 7.26], [8.91, 7.92, 6.52], [7.62, 3.21, 1.91], [0.64, 6.74, 2.63], [2.93, 2.55, 3.23], [9.42, 5.64, 1.57], [8.89, 9.76, 8.5], [5.65, 1.49, 2.96], [7.55, 10.13, 6.29], [4.98, 0.53, 5.33], [6.65, 5.67, 0.78], [4.88, 2.62, 0.66], [7.45, 5.5, 5.09], [7.27, 8.06, 4.34], [10.25, 11.17, 10.23], [2.03, 6.42, 4.53], [4.43, 6.53, 0.86], [5.79, 8.96, 10.26], [9.75, 6.98, 4.15], [2.16, 7.58, 0.18], [4.68, 6.6, 4.97], [10.79, 0.16, 1.54], [2.71, 4.13, 1.19], [9.86, 4.28, 4.22], [0.94, 3.06, 4.99], [1.75, 6.93, 9.02], [0.44, 4.23, 2.65], [3.56, 1.15, 10.21], [5.52, 0.05, 0.38], [9.44, 1.23, 8.26], [1.12, 1.88, 9.26], [11.1, 9.03, 0.44], [6.0, 1.64, 9.63], [9.18, 0.86, 5.71]], "Si": [[4.98, 1.41, 10.89], [2.7, 7.53, 7.9], [8.44, 10.81, 5.1], [11.06, 3.26, 3.82], [0.03, 10.59, 0.18], [9.99, 10.97, 8.65], [5.81, 0.98, 8.17], [8.6, 1.77, 6.96], [1.2, 9.85, 8.02], [5.76, 0.21, 3.94], [8.87, 8.06, 4.86], [5.6, 9.69, 0.45], [2.58, 2.92, 4.73], [3.35, 7.76, 1.19], [6.52, 2.92, 3.06], [3.31, 5.87, 5.39], [5.46, 9.05, 8.69], [1.16, 3.77, 1.21], [2.08, 0.73, 9.75], [8.01, 9.02, 7.35]]}}, "density": {"method": "The volume that VASP's r²SCAN+rVV10 gave after the learned potential's quench.", "known_error": "It was 4% from the measured density (root mean square) in 45 oxide glasses and dense films.", "g_per_cm3": 2.27}, "thermal_conductivity": {"method": "Calculated by the harmonic theory of Allen and Feldman, in r²SCAN+rVV10 without spin, by our plane-wave PAW DFT code. That relaxed the cell's atoms again at its volume, to 0.003 eV/Å, and found its force constants by perturbation theory, at 500 eV and Γ. They were interpolated to 4×4×4 wavevectors, with the long-ranged forces of the Born charges. A mode's diffusivity sums its couplings to the others by the heat flux, and we gave that sum's delta function a Gaussian's standard deviation of 1.5 meV, which is four spacings of the lower half of the modes. The modes have Bose–Einstein statistics, and the structure is frozen at every temperature. Anharmonicity, the long free paths of sound waves, any electrons' heat and a film's interfaces are left out.", "known_error": "It usually reads low, and it failed its check on films. For about 55 bulk oxide glasses at room temperature, it gave a median 0.8 of the measured value, and 0.65 to 1.1 for eight in ten. About a quarter of those were measured as diffusivities, which we multiplied by our own heat capacities. For 19 oxide and nitride films the median was 0.8 too, but that range was 0.5 to 1.6, and it predicted the changes between one laboratory's films no better than assuming none. In–Zn and In–Ga–Zn oxides read 0.45 to 0.75, and no oxide of Hf or Zr could be checked. Other temperatures are nearly unchecked, and the cold values can be much lower still, as Si₃N₄'s was at 100 K.", "at_300_k_w_per_m_k": 0.743, "along_x_y_and_z_at_300_k_w_per_m_k": [0.83, 0.69, 0.708], "by_temperature_w_per_m_k": {"100 K": 0.366, "150 K": 0.512, "200 K": 0.614, "250 K": 0.688, "300 K": 0.743, "400 K": 0.816, "500 K": 0.861, "600 K": 0.891}}, "dielectric_response": {"method": "Perturbation theory in r²SCAN+rVV10 by our DFT code, on a shifted 2×2×2 mesh, with the ions' part from the harmonic modes at Γ. One soft mode can dominate that part in a cell.", "known_error": "These weren't themselves checked against measurements. In 356 oxide cells both constants were a median 2% above those of a method in VASP, whose static constant erred by about 25% against measured oxides. That one was 1.6 to 1.8 times too high for five of nine films with much La or Zr, and only 0.4 to 0.6 of the four highest measured constants, those of Nb₂O₅, SrTa₂O₆, LaLuO₃ and a bismuth borate.", "electronic_dielectric_constant": 2.19, "static_dielectric_constant": 5.02, "mean_born_charges_e": {"Al": 2.6, "B": 2.13, "Na": 1.1, "O": -1.6, "Si": 3.08}}, "run_times": ["r²SCAN+rVV10 relaxation, perturbation theory with a field and Allen–Feldman sums in our DFT code (99 atoms): 424 s on 16 vCPUs (AMD EPYC)."]}